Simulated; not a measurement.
{"formula": "SrZn2AlGe", "space_group": "I4mm", "property": "relaxed structure and formation energy", "method": {"name": "r²SCAN", "program": "dft", "known_error": "On alloys and other crystals with few anions or none in our tests, it missed measured formation enthalpies by 0.05 eV per atom and volumes by 1.5% on average. Its competing phases and elements may have used any of our builds. Put on one zero, their energies agreed within 0.13 meV per atom in nine of ten, but about one magnetic run in fifty ended in another state."}, "notes": ["A learned potential took the relaxation's first steps, and DFT finished it. No distortion of lower symmetry was looked for, except any that an order of spins or orbitals brings, so the crystal may be unstable against one.", "The hull is built from a list of measured and predicted phases of these elements, in the same method. Most of those were relaxed by a learned potential and then loosely by DFT, which in a few left the potential's cell as it was.", "The states at the Fermi level are averaged over about 0.1 eV.", "The formation energy is relative to fcc Sr (ferromagnetic in r²SCAN, unlike the real metal; the moments lower that metal by about 8 meV per Sr atom), hcp Zn, fcc Al and diamond Ge.", "Our list of phases has no other structure of this formula, so none was compared."], "structure": {"cell": {"a": 4.318, "c": 10.92}, "sites": [["Sr", "2a", 0, 0, 0], ["Zn", "4b", 0, 0.5, 0.2467], ["Al", "2a", 0, 0, 0.3773], ["Ge", "2a", 0, 0, 0.6109]], "relaxed_in": "r²SCAN", "before_relaxation": {"source": "a calculated one from the Open Quantum Materials Database", "space_group": "I4mm", "cell": {"a": 4.357, "c": 11.001}, "sites": [["Sr", "2a", 0, 0, 0], ["Zn", "4b", 0, 0.5, 0.2485], ["Al", "2a", 0, 0, 0.3795], ["Ge", "2a", 0, 0, 0.6123]]}}, "values": {"formation_energy_eV_per_atom": -0.383, "energy_above_hull_meV_per_atom": 39, "cohesive_energy_eV_per_atom": 2.83, "band_gap_eV": 0.0, "states_at_fermi_level_per_eV_per_atom": 0.23, "unenhanced_sommerfeld_coefficient_mJ_per_K2_per_mol_of_atoms": 0.55, "density_g_per_cm3": 5.19, "volume_Å3_per_atom": 20.36, "magnetic_order": "none", "dimensions_of_bonding": 3, "is_polar": true, "nearest_neighbours_Å": {"Al–Ge": 2.55, "Zn–Al": 2.59, "Sr–Ge": 3.28}, "neighbours": {"Sr": "4 Ge at 3.28 Å, 4 Al at 3.33 Å and 8 Zn (4 at 3.45 and 4 at 3.51 Å)", "Zn": "2 Al at 2.59 Å, 2 Ge at 2.62 Å, 4 Zn at 3.05 Å and 4 Sr (2 at 3.45 and 2 at 3.51 Å) [distorted cuboctahedron]", "Al": "1 Ge at 2.55 Å, 4 Zn at 2.59 Å and 4 Sr at 3.33 Å", "Ge": "1 Al at 2.55 Å, 4 Zn at 2.62 Å and 4 Sr at 3.28 Å"}, "lowest_mixture_of_other_formulas": [{"formula": "SrAl2Ge2", "space_group": "P-3m1", "share_of_atoms": 0.296, "formation_energy_eV_per_atom": -0.489, "structure_is_from": "the Materials Project"}, {"formula": "Sr4Zn51", "space_group": "R-3", "share_of_atoms": 0.256, "formation_energy_eV_per_atom": -0.219, "structure_is_from": "the Materials Project"}, {"formula": "SrZnGe", "space_group": "P6_3/mmc", "share_of_atoms": 0.244, "formation_energy_eV_per_atom": -0.63, "structure_is_by_analogy": true}, {"formula": "SrZn2Al2", "space_group": "I4/mmm", "share_of_atoms": 0.203, "formation_energy_eV_per_atom": -0.329, "structure_is_by_analogy": true}], "energy_above_that_mixture_meV_per_atom": 39}, "notes_on_the_results": {"notes": ["No lower state came from starting with parallel spins."]}, "run_times": {"relaxation_and_ground_state": ["The learned potential PET-MAD, first guess at the structure, which DFT may not use (5 atoms): 10 s on 4 vCPUs (AMD EPYC).", "r²SCAN single point, 5 runs (5 atoms): from 6 s (400 k-points, light settings) to 9 s (864 k-points) on 4 vCPUs (AMD EPYC), summing to 38 s.", "r²SCAN relaxation, 2 runs (5 atoms, 6 steps): 13 s (400 k-points) and 18 s (864 k-points) on 4 vCPUs (AMD EPYC).", "r²SCAN single point with band energies (5 atoms, 512 k-points, bands at 199 k-points): 15 s on 4 vCPUs (AMD EPYC).", "Together these used 6.3 vCPU-minutes."]}}